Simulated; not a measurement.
{"formula": "ZnGa3ON3", "space_group": "P1", "property": "Bader charges", "method": {"name": "r²SCAN, with Bader's analysis of the density", "program": "our DFT code", "known_error": "In our tests on over 100 crystals, our DFT code's and VASP's mean charges of an element differed by 0.01 e in the median, and by about 0.3 e at most, in perchlorates, where our DFT code's match a calculation with all the electrons."}, "notes": ["Sites are numbered by element in the order of the structure's list, and are given only where an element's atoms differ by 0.05 e or more.", "A Bader charge is not an oxidation state: in a salt it's usually smaller, and in an alloy it also counts how the atoms share the space.", "Our own script averages the atoms' charges, and gives any maximum of the density on a bond between two like atoms of a non-metal or metalloid to those atoms.", "The remaining notes are on the crystal's structure and ground state.", "The gap of an oxide of Zn, Cd, In or tetravalent Sn in r²SCAN is often half the real one."], "values": {"mean_charges_e": {"Zn": 1.16, "Ga": 1.69, "O": -1.33, "N": -1.63}, "charges_of_unlike_sites_e": {"Zn1": 1.13, "Zn2": 1.23, "Zn3": 1.16, "Zn4": 1.14, "Ga1": 1.71, "Ga2": 1.66, "Ga3": 1.71, "Ga4": 1.66, "Ga5": 1.71, "Ga6": 1.65, "Ga7": 1.67, "Ga8": 1.66, "Ga9": 1.76, "Ga10": 1.71, "Ga11": 1.67, "Ga12": 1.68}, "mean_basin_volumes_Å3": {"Zn": 10.6, "Ga": 9.3, "O": 12.9, "N": 13.7}}, "structure": {"cell": {"a": 6.407, "b": 6.407, "c": 10.395, "alpha": 89.85, "beta": 89.96, "gamma": 60.01}, "sites": [["Zn", "1a", 0, 0, 0], ["Zn", "1a", 0.1612, 0.1765, 0.7457], ["Zn", "1a", 0.4941, 0.011, 0.9996], ["Zn", "1a", 0.6654, 0.6676, 0.2415], ["Ga", "1a", 0.0084, 0.4957, 0.9902], ["Ga", "1a", 0.1658, 0.1701, 0.2351], ["Ga", "1a", 0.1679, 0.6593, 0.7366], ["Ga", "1a", 0.1688, 0.664, 0.2368], ["Ga", "1a", 0.4964, 0.4934, 0.9916], ["Ga", "1a", 0.4988, 0.5008, 0.4819], ["Ga", "1a", 0.5087, 0.9958, 0.4805], ["Ga", "1a", 0.6632, 0.171, 0.235], ["Ga", "1a", 0.6634, 0.1731, 0.7357], ["Ga", "1a", 0.6726, 0.6586, 0.7364], ["Ga", "1a", 0.9952, 0.5099, 0.4811], ["Ga", "1a", 0.9954, 0.995, 0.4827], ["O", "1a", 0.1663, 0.1653, 0.5441], ["O", "1a", 0.5125, 0.9933, 0.788], ["O", "1a", 0.6707, 0.6562, 0.038], ["O", "1a", 0.9936, 0.9939, 0.786], ["N", "1a", 0.0072, 0.4969, 0.3005], ["N", "1a", 0.1594, 0.1763, 0.0499], ["N", "1a", 0.1672, 0.6665, 0.5505], ["N", "1a", 0.1703, 0.6598, 0.0501], ["N", "1a", 0.4945, 0.0098, 0.2996], ["N", "1a", 0.4957, 0.4973, 0.3], ["N", "1a", 0.4989, 0.5015, 0.7996], ["N", "1a", 0.6647, 0.1745, 0.0502], ["N", "1a", 0.666, 0.1676, 0.5506], ["N", "1a", 0.6657, 0.6665, 0.5498], ["N", "1a", 0.9934, 0.5125, 0.8013], ["N", "1a", 0.9998, 0.0005, 0.2998]], "relaxed_in": "r²SCAN", "starting_structure": "a calculated one from the Open Quantum Materials Database"}, "ground_state": {"method": "r²SCAN", "program": "our DFT code", "energy_above_hull_meV_per_atom": 58, "magnetic_order": "none"}, "run_times": {"this_property": ["Our DFT code, r²SCAN single point with Bader charges (32 atoms, 108 k-points): 44 s on 16 vCPUs (AMD EPYC)."]}}